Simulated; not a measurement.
{"formula": "C20H18N2O6", "space_group": "P-1", "property": "band gap under pressure", "method": {"name": "r²SCAN+rVV10, from cells of slightly less and more volume with the shape and atoms relaxed, at 0 K", "program": "dft", "known_error": "In our tests of r²SCAN on nine mostly stiff crystals without moments, the gap's dE/d ln V was on average 1.0 eV from the measured one and its dE/dP 7 meV per GPa, though a soft crystal's error per GPa can be many times that."}, "notes": ["Its molecules, chains or layers are only weakly bound to one another, so the modulus, and any slope per GPa, is rough."], "caution": "Some of these results are doubtful; see the notes after them.", "values": {"gap_slope_with_pressure_meV_per_GPa": -60.0, "gap_slope_with_log_volume_eV": 0.79, "least_direct_gap_slope_with_log_volume_eV": 0.33, "hydrostatic_bulk_modulus_GPa": 13.2}, "structure": {"cell": {"a": 6.979, "b": 7.538, "c": 8.032, "alpha": 76.2, "beta": 83.35, "gamma": 84.87}, "sites": [["C", "2i", 0.0253, 0.1005, 0.1288], ["C", "2i", 0.0384, 0.0761, 0.8283], ["C", "2i", 0.0627, 0.172, 0.9536], ["C", "2i", 0.0945, 0.1921, 0.6597], ["C", "2i", 0.1398, 0.3485, 0.8629], ["C", "2i", 0.3211, 0.5611, 0.269], ["C", "2i", 0.3502, 0.7731, 0.4572], ["C", "2i", 0.4216, 0.8696, 0.1455], ["C", "2i", 0.4478, 0.833, 0.9803], ["C", "2i", 0.4765, 0.0404, 0.1607], ["H", "2i", 0.044, 0.1752, 0.2249], ["H", "2i", 0.2514, 0.4832, 0.3886], ["H", "2i", 0.2331, 0.5607, 0.1653], ["H", "2i", 0.2816, 0.6622, 0.5508], ["H", "2i", 0.2727, 0.9014, 0.4726], ["H", "2i", 0.4088, 0.7043, 0.9609], ["H", "2i", 0.4622, 0.4926, 0.2395], ["H", "2i", 0.4573, 0.0761, 0.2847], ["H", "2i", 0.5006, 0.7739, 0.4847], ["O", "2i", 0.1039, 0.1699, 0.5158], ["O", "2i", 0.1517, 0.3564, 0.6875], ["O", "2i", 0.1925, 0.4711, 0.9141], ["N", "2i", 0.3394, 0.7462, 0.2854]], "relaxed_in": "r²SCAN+rVV10", "starting_structure": "a measured one from the Crystallography Open Database"}, "ground_state": {"method": "r²SCAN+rVV10", "program": "dft", "energy_above_hull_meV_per_atom": 222, "band_gap_eV": 0.27, "magnetic_order": "none"}, "notes_on_the_results": {"notes": ["With 1% less and more volume (steps of 0.01 in ln V), and the shape and atoms relaxed, the pressure changes by +0.14 and −0.13 GPa, which is a bulk modulus of 13.2 GPa. Each 1% of volume changes a by 0.34%, b by 0.44% and c by 0.22%, and the angles too.", "The r²SCAN+rVV10 gap changes by −8 meV when squeezed and by +8 meV when stretched, so dE/d ln V is 0.79 eV and dE/dP is −60.0 meV per GPa.", "The least direct gap changes by −3 meV when squeezed and by +3 meV when stretched, so its dE/d ln V is 0.33 eV and its dE/dP is −24.8 meV per GPa.", "A slope of under 1 eV in the volume is within the method's error, so even its sign is unsure.", "The remaining notes are on the crystal's structure and ground state.", "Its volume ends 9% smaller than in the measured structure from which it began. The calculation leaves out thermal and zero-point expansion.", "In r²SCAN+rVV10, a gap as narrow as this crystal's is often half the real one, or less."]}, "run_times": {"this_property": ["r²SCAN+rVV10 relaxation in a fixed cell, 11 runs (46 atoms, 120 k-points): from 22 s (1 step) to 2.3 min (10 steps) on 16 vCPUs (Intel Xeon), summing to 13 min.", "r²SCAN+rVV10 single point with band energies, 2 runs (46 atoms, 64 k-points, bands at 195 k-points): 32 to 45 s each on 16 vCPUs (Intel Xeon).", "Together these used 3.9 vCPU-hours."]}}